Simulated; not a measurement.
{"material": "amorphous SiO₂/largely crystalline HfO₂ with an oxide layer of 50% Mg and 50% Sr", "family": "dipole layers between amorphous silica and largely crystalline hafnia", "design": {"dopant": "Mg", "codopant": "Sr", "share": 50}, "added_cations_1e14_per_cm2": {"Mg": 3.63, "Sr": 3.63}, "method": "Learned potentials made this structure. NEP89 quenched the two films, and PET-MAD relaxed them, and then, with every mass set to 25 u, melted the middle of the stack at 5000 K, held it at 3200 K for 4.5 ps, cooled it to 1400 K in 9 ps and then to 100 K, and relaxed it. r²SCAN at 500 eV (PAW, Γ point, dipole correction) then relaxed it for up to 12 steps, towards 0.12 eV/Å. Atoms tagged 0 stayed where the potentials put them, and those tagged 2 moved as one body. The undoped stacks' and crystalline oxides' values were calculated beforehand in the DFT code, with the same PAW files. A threshold shift is the vacuum step of a blank, which is the same stack with a layer of HfO₂, less this stack's.", "check_against_measurements": "This method missed its check: for six elements, differences between mean shifts were 0.32 V off, where 0.25 was allowed and predicting no change gives 0.44. That supports a large change's direction, and not its size. The other quantities are unchecked. Measured with Sr alone, in other stacks: the most negative of five caps of unknown dose (Kirsch et al., Applied Physics Letters, 2008), whose shifts were 0.25 to 0.6 V in size (Sivasubramani et al., VLSI Symposium 2007).", "limits": "There is no silicon channel, gate metal or fixed charge, and the layer was put at the interface by hand. The potentials have no explicit long-range electrostatics. PET-MAD's energies favour large dipoles more than r²SCAN's do, so it probably exaggerates differences between layers. The slab's free faces can set its gap. The melt's height is fixed by an assumed volume for each oxide, which the added thickness mostly repeats.", "note": "This is one small glass. Its step scatters from glass to glass by 0.6 to 1.2 V, depending on the layer, so only the mean of many is a prediction. A state's shares are as the DFT code divides it among the atoms, and another division would give other shares.", "zero_of_the_shifts": "The blank only adds HfO₂ to HfO₂, which should shift nothing, yet its vacuum step lies 0.26 ± 0.05 V from that of the stack with no layer, for an unknown cause. So the zero of these shifts is unsure by about that much, and those from the blank were mostly more negative than the measured ones.", "threshold_shift_of_all_cells_V": {"mean": -0.717, "standard_error": 0.08, "cells": 128, "mean_from_the_stack_with_no_layer": -0.452}, "r2SCAN": {"vacuum_step_hafnia_less_silica_eV": -1.73, "slab_gap_eV": 2.703, "highest_filled_state_shares": {"Si": 0.05, "O": 0.94, "Hf": 0.0, "Sr": 0.0, "Mg": 0.01}, "lowest_empty_state_shares": {"Si": 0.0, "O": 0.45, "Hf": 0.55, "Sr": 0.0, "Mg": 0.0}, "threshold_shift_V": 1.109, "largest_force_left_eV_per_angstrom": 0.032, "dopants": {"Mg": {"effective_coordination_number": 4.09, "oxygen_bond_angstrom": 1.996, "share_of_its_oxygens_on_Si": 0.5, "share_of_its_oxygens_on_Hf": 0.56}, "Sr": {"effective_coordination_number": 4.96, "oxygen_bond_angstrom": 2.513, "share_of_its_oxygens_on_Si": 0.76, "share_of_its_oxygens_on_Hf": 0.38}}, "Si_O_Si_bridges": 41, "oxygens_on_one_Si": 14, "O_O_bonds": 0}, "structure_from_the_learned_potentials": {"cell_angstrom": [10.5, 10.5, 29.0], "elements": "Si O O Si Si O O O O Si O O O Si O Si O Si O O O O Si O Si Si Si Si O O Si O O O Si Si Si Si O O O O Si O O O Si O O O O O O O O Si O O O O O O O O O Si O Si O Si O Si O O O Hf O O Hf O Hf Hf Hf O O Hf Hf O Hf O O O Hf O Hf O O O O O Hf Hf O O Hf O Hf O O O O O O Hf Hf O O Hf O O O O O Hf O Hf O O O Hf O Hf O O O Hf Hf O O Hf O O O O Sr Mg O Mg O O Mg Mg O Sr O O O Sr O Sr", "tags": "0111101011101010110111000111001100110100100001010011111111011110001000012122112121212112222112111121222122111121111221221211222222122112121121211111111111111111", "positions_angstrom": [[6.169, 8.598, 8.607], [7.271, 9.662, 13.853], [9.576, 3.008, 9.983], [7.084, 8.65, 12.625], [6.884, 3.732, 13.609], [3.147, 6.063, 6.848], [2.678, 4.659, 16.442], [7.966, 6.501, 6.104], [5.492, 8.064, 9.944], [8.062, 6.414, 14.197], [8.038, 4.744, 14.248], [3.481, 0.656, 8.267], [5.984, 4.906, 12.946], [1.668, 5.991, 7.538], [7.743, 7.189, 12.791], [1.436, 3.488, 6.239], [1.028, 1.103, 13.89], [2.612, 1.523, 13.623], [7.749, 8.847, 8.798], [7.855, 2.63, 17.511], [4.907, 1.389, 10.322], [9.587, 6.75, 14.629], [9.06, 3.06, 6.584], [9.16, 4.525, 7.229], [2.323, 1.757, 8.455], [9.703, 4.318, 11.033], [4.465, 5.089, 12.496], [9.466, 6.491, 9.988], [2.502, 4.258, 5.226], [5.231, 5.897, 5.448], [8.636, 9.327, 10.055], [8.437, 5.392, 10.694], [0.892, 1.212, 8.977], [1.892, 6.64, 9.018], [4.486, 7.955, 11.219], [0.69, 6.811, 14.098], [6.396, 6.218, 6.592], [0.505, 1.422, 15.439], [6.425, 4.864, 7.529], [9.197, 1.808, 7.618], [1.072, 5.231, 14.561], [5.918, 7.503, 7.447], [6.14, 3.351, 6.952], [2.119, 2.193, 6.903], [5.834, 2.175, 8.021], [2.838, 2.823, 9.57], [3.899, 4.96, 5.875], [3.086, 8.618, 11.079], [10.445, 3.09, 5.644], [4.702, 3.563, 6.203], [1.486, 7.669, 15.211], [2.869, 1.591, 12.0], [0.227, 5.505, 10.442], [10.022, 3.653, 12.407], [4.265, 6.352, 11.536], [3.694, 2.417, 10.868], [4.177, 3.738, 11.625], [9.237, 0.356, 9.894], [7.493, 2.953, 6.069], [3.591, 5.296, 13.852], [7.708, 9.539, 11.388], [9.632, 8.081, 10.466], [9.492, 0.874, 15.489], [9.209, 6.753, 8.435], [0.376, 6.528, 6.617], [5.028, 0.92, 8.686], [5.458, 8.6, 12.413], [9.854, 1.72, 9.1], [5.696, 10.062, 8.186], [9.309, 6.097, 6.987], [1.32, 4.409, 7.598], [2.507, 4.516, 14.799], [7.41, 10.169, 21.957], [8.039, 9.125, 17.134], [2.157, 2.433, 23.722], [5.661, 3.804, 22.247], [7.193, 7.227, 18.262], [3.977, 2.391, 17.434], [3.912, 6.388, 23.35], [1.907, 1.284, 19.086], [2.16, 3.803, 22.249], [3.147, 7.513, 19.542], [9.16, 9.055, 22.25], [5.684, 2.476, 19.212], [5.663, 5.243, 23.773], [6.058, 9.414, 18.337], [0.054, 5.326, 19.635], [7.409, 7.643, 21.765], [0.412, 6.39, 23.35], [0.408, 7.642, 21.765], [9.16, 7.684, 23.723], [5.725, 8.456, 20.129], [9.176, 7.981, 18.426], [5.662, 10.493, 23.772], [1.888, 2.796, 17.532], [1.617, 0.929, 16.498], [6.559, 0.528, 16.506], [9.079, 3.807, 20.18], [2.157, 7.683, 23.725], [0.498, 2.97, 15.891], [2.16, 9.054, 22.251], [7.412, 6.389, 23.349], [3.905, 7.642, 21.766], [5.293, 8.515, 16.688], [0.41, 1.14, 23.347], [0.41, 10.167, 21.959], [0.445, 10.408, 19.587], [5.945, 4.682, 20.21], [2.052, 9.164, 20.174], [6.066, 2.924, 14.787], [0.406, 2.391, 21.763], [4.756, 6.393, 18.811], [0.889, 7.117, 12.584], [7.802, 2.306, 19.582], [6.774, 6.562, 20.072], [9.16, 10.493, 23.773], [3.904, 2.391, 21.764], [5.919, 2.438, 16.7], [0.412, 4.919, 21.96], [2.161, 10.492, 23.774], [9.568, 1.341, 19.035], [5.658, 2.434, 23.718], [0.476, 3.967, 18.292], [4.65, 4.39, 18.716], [2.163, 5.241, 23.775], [3.911, 1.14, 23.348], [9.158, 2.434, 23.719], [3.911, 4.918, 21.96], [5.658, 7.684, 23.721], [9.161, 3.805, 22.247], [7.295, 0.372, 19.055], [7.411, 1.141, 23.346], [3.91, 10.167, 21.96], [9.371, 9.09, 20.13], [2.728, 2.99, 14.303], [5.66, 9.055, 22.249], [3.849, 1.533, 19.587], [7.406, 2.394, 21.763], [4.371, 10.372, 18.695], [8.641, 0.528, 17.314], [9.162, 5.243, 23.773], [8.848, 6.435, 19.896], [7.411, 4.92, 21.957], [2.997, 3.508, 19.453], [5.635, 0.785, 12.954], [5.86, 6.582, 16.867], [5.812, 4.533, 17.092], [1.731, 7.198, 10.845], [1.901, 6.058, 19.897], [10.374, 6.478, 17.811], [1.616, 6.51, 16.788], [6.842, 8.987, 15.584], [2.615, 7.792, 17.758], [3.018, 9.436, 16.089], [3.662, 0.524, 14.251], [7.055, 6.955, 15.318], [10.377, 9.638, 17.858], [9.366, 1.396, 12.511], [7.32, 2.548, 12.638], [9.346, 4.524, 16.398]]}, "structure_after_r2SCAN": {"cell_angstrom": [10.5, 10.5, 29.0], "elements": "Si O O Si Si O O O O Si O O O Si O Si O Si O O O O Si O Si Si Si Si O O Si O O O Si Si Si Si O O O O Si O O O Si O O O O O O O O Si O O O O O O O O O Si O Si O Si O Si O O O Hf O O Hf O Hf Hf Hf O O Hf Hf O Hf O O O Hf O Hf O O O O O Hf Hf O O Hf O Hf O O O O O O Hf Hf O O Hf O O O O O Hf O Hf O O O Hf O Hf O O O Hf Hf O O Hf O O O O Sr Mg O Mg O O Mg Mg O Sr O O O Sr O Sr", "tags": "0111101011101010110111000111001100110100100001010011111111011110001000012122112121212112222112111121222122111121111221221211222222122112121121211111111111111111", "positions_angstrom": [[6.169, 8.598, 8.607], [7.351, 9.657, 13.87], [9.604, 3.014, 9.984], [7.166, 8.618, 12.664], [7.043, 3.725, 13.67], [3.147, 6.063, 6.848], [2.877, 4.655, 16.453], [7.966, 6.501, 6.104], [5.537, 8.059, 9.958], [8.236, 6.426, 14.254], [8.185, 4.757, 14.293], [3.481, 0.656, 8.267], [6.121, 4.845, 12.956], [1.668, 5.991, 7.538], [7.89, 7.189, 12.848], [1.436, 3.488, 6.239], [1.191, 1.096, 13.948], [2.764, 1.512, 13.639], [7.749, 8.847, 8.798], [8.099, 2.636, 17.588], [4.935, 1.376, 10.317], [9.766, 6.742, 14.678], [9.06, 3.06, 6.584], [9.16, 4.525, 7.229], [2.323, 1.757, 8.455], [9.738, 4.325, 11.028], [4.604, 5.045, 12.5], [9.479, 6.491, 9.988], [2.502, 4.258, 5.226], [5.231, 5.897, 5.448], [8.638, 9.326, 10.052], [8.455, 5.38, 10.686], [0.892, 1.212, 8.977], [1.892, 6.64, 9.018], [4.566, 7.903, 11.251], [0.864, 6.781, 14.137], [6.396, 6.218, 6.592], [0.711, 1.402, 15.508], [6.425, 4.864, 7.529], [9.197, 1.808, 7.618], [1.226, 5.19, 14.575], [5.918, 7.503, 7.447], [6.14, 3.351, 6.952], [2.119, 2.193, 6.903], [5.834, 2.175, 8.021], [2.856, 2.814, 9.58], [3.899, 4.96, 5.875], [3.161, 8.56, 11.14], [10.445, 3.09, 5.644], [4.702, 3.563, 6.203], [1.693, 7.621, 15.242], [2.913, 1.587, 12.005], [0.25, 5.528, 10.458], [10.106, 3.67, 12.396], [4.408, 6.292, 11.525], [3.73, 2.41, 10.868], [4.279, 3.694, 11.641], [9.23, 0.361, 9.896], [7.493, 2.953, 6.069], [3.74, 5.285, 13.858], [7.728, 9.517, 11.4], [9.632, 8.079, 10.465], [9.697, 0.86, 15.571], [9.209, 6.753, 8.435], [0.376, 6.528, 6.617], [5.028, 0.92, 8.686], [5.547, 8.521, 12.451], [9.854, 1.72, 9.1], [5.696, 10.062, 8.186], [9.309, 6.097, 6.987], [1.32, 4.409, 7.598], [2.676, 4.5, 14.818], [7.678, 10.155, 22.037], [8.295, 9.133, 17.189], [2.424, 2.419, 23.803], [5.928, 3.79, 22.327], [7.427, 7.264, 18.348], [4.212, 2.392, 17.498], [4.18, 6.374, 23.43], [2.152, 1.279, 19.136], [2.428, 3.789, 22.33], [3.385, 7.534, 19.589], [9.427, 9.041, 22.33], [5.918, 2.486, 19.29], [5.93, 5.229, 23.854], [6.3, 9.427, 18.413], [0.302, 5.315, 19.691], [7.676, 7.629, 21.846], [0.68, 6.376, 23.43], [0.675, 7.628, 21.846], [9.428, 7.67, 23.803], [5.999, 8.469, 20.218], [9.426, 7.986, 18.488], [5.93, 10.479, 23.853], [2.131, 2.779, 17.585], [1.848, 0.906, 16.538], [6.794, 0.534, 16.606], [9.342, 3.806, 20.259], [2.425, 7.669, 23.805], [0.712, 2.949, 15.958], [2.427, 9.04, 22.331], [7.68, 6.375, 23.429], [4.172, 7.628, 21.847], [5.522, 8.534, 16.77], [0.678, 1.126, 23.428], [0.678, 10.153, 22.04], [0.695, 10.412, 19.671], [6.204, 4.696, 20.298], [2.314, 9.177, 20.252], [6.254, 2.946, 14.877], [0.674, 2.377, 21.844], [5.002, 6.403, 18.902], [1.02, 7.106, 12.622], [8.046, 2.323, 19.653], [7.036, 6.574, 20.151], [9.428, 10.479, 23.853], [4.171, 2.377, 21.844], [6.151, 2.443, 16.781], [0.68, 4.905, 22.04], [2.428, 10.478, 23.854], [9.814, 1.342, 19.134], [5.925, 2.42, 23.799], [0.733, 3.966, 18.349], [4.905, 4.401, 18.813], [2.431, 5.227, 23.855], [4.178, 1.126, 23.428], [9.425, 2.42, 23.799], [4.178, 4.904, 22.04], [5.926, 7.67, 23.801], [9.428, 3.791, 22.328], [7.538, 0.39, 19.128], [7.679, 1.127, 23.426], [4.177, 10.153, 22.04], [9.626, 9.08, 20.205], [2.902, 2.973, 14.327], [5.927, 9.041, 22.329], [4.087, 1.535, 19.672], [7.673, 2.38, 21.843], [4.622, 10.372, 18.814], [8.884, 0.533, 17.414], [9.429, 5.229, 23.853], [9.097, 6.428, 19.955], [7.679, 4.906, 22.038], [3.245, 3.509, 19.526], [5.779, 0.782, 12.865], [6.094, 6.599, 16.954], [6.074, 4.539, 17.198], [1.792, 7.176, 10.851], [2.147, 6.077, 19.95], [10.608, 6.472, 17.869], [1.845, 6.506, 16.847], [7.061, 9.036, 15.652], [2.859, 7.79, 17.803], [3.25, 9.403, 16.076], [3.847, 0.519, 14.222], [7.261, 6.978, 15.394], [10.633, 9.64, 17.95], [9.557, 1.407, 12.56], [7.486, 2.522, 12.719], [9.57, 4.522, 16.44]]}, "run_times": ["melt and quench of 2 cells with the learned potential PET-MAD, 64 runs (160 atoms): 1,977 to 6,755 s each on 4 vCPUs (AMD EPYC, Intel Xeon).", "r²SCAN relaxation, 128 runs (160 atoms): 87 to 1,146 s each on 16 vCPUs (AMD EPYC, Intel Xeon).", "HSE06 single point, 4 runs (160 atoms): 406 to 487 s each on 16 vCPUs (AMD EPYC)."]}